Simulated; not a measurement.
{"molecule": "FeCp(CO)", "what": "How carbonyl(cyclopentadienyl)iron ionises, takes up an electron and breaks into ions, in the gas", "formula": "C6H5FeO", "ligands": {"Cp": "cyclopentadienyl", "CO": "carbonyl"}, "about": "Each species is calculated as one molecule in vacuum, in its lowest form found. Molecules are chosen to fill series, and some have never been made.", "series": ["The ions of MCp(CO), in the gas", "The ions of Fe(CO)X, in the gas", "The ions of FeCp(CO)ₙ, in the gas", "Ions by the loss of Cp from MCp(CO), in the gas", "Ions by the loss of X from Fe(CO)X, in the gas", "Ions by the loss of Cp from FeCp(CO)ₙ, in the gas", "Ions by the loss of CO from MCp(CO), in the gas", "Ions by the loss of CO from Fe(CO)X, in the gas"], "method": {"program": "PySCF 2.15.1, with density fitting. Our own code converges most of its orbitals, by direct minimisation, moves the atoms, and does some of its sums in a faster order.", "structures": "Relaxed in ωB97X-D3(BJ) and def2-TZVP (def2-SVP on C and H past 12 atoms), with core potentials beyond Kr, and with diffuse s and p functions for an anion. Differences of its forces gave the harmonic vibrations. Hirshfeld's charges and spins rest on spherical, spin-restricted Hartree–Fock atoms in their ground configurations, with fractional fillings.", "search": "A neutral's shapes, conformers and spins were searched with the learned potential OrbMol-v2, and then with DFT. Each ion was relaxed in its likely spins, first in def2-SVP, from the neutral's structure, from forms that the potential proposed and, with up to 8 atoms, from stretched and bent ones. It's the lowest form that any start reached, even if its bonds changed. Other isomers weren't searched for, and may lie lower.", "energies": "Differences of single points on those structures, with all electrons and scalar relativity (X2C), in x2c-TZVPPall with diffuse s, p and d functions (on H, x2c-TZVPall with a diffuse s). Each electronic state is the lowest found in ωB97X-D3(BJ), and the other methods start from it. Open shells are unrestricted, and so is a singlet where that was found to lower it. The main method is ωB97M-V, whose VV10 term is added after convergence, and B2GP-PLYP is a double hybrid. Each species has the spin that is lowest in ωB97M-V, unless all three other functionals put another lower. PBE0, and r²SCAN more so, tend to spread a hole or an extra electron too widely, which makes such ions too stable. An anion counts only if it holds its electron, in ωB97M-V and at its own structure, since the energy of one that doesn't depends on the basis.", "CCSD(T)": "On BHandHLYP's determinant of the same state, in x2c-QZVPPall with diffuse s to f functions (on H, x2c-TZVPPall with diffuse s and p). The empty orbitals are cut to the natural ones with fillings over about 10⁻⁴, and MP2 adds the rest. The valence is correlated, with the outer core of groups 1 to 12 and the filled d shell of groups 13 and 14. It isn't extrapolated to a complete basis.", "shared_terms": "Every method's value includes the same spin–orbit shift, from two-component X2C with Boettger's screening, in a split-valence basis, with 30% exact and 70% non-collinear Slater exchange, whose spin part is scaled where a transition metal's spin would otherwise change. In tests that scaling itself lowered a state by up to 0.14 eV (2% of an ionisation energy), and which states had it isn't recorded. The shift can also miss much of a degenerate level's lowering, which matters most in small radicals of heavy metals. Adiabatic values and thresholds are for 0 K, with the same unscaled zero-point energies. Vertical ones have none. An affinity is positive where the anion lies below the neutral.", "neutrals_whose_search_was_refined_in_PBE0-D3(BJ)_in_dft": ["Cp", "FeCp", "CO"]}, "checks_against_measurements": ["On 24 measured vertical ionisation energies of transition metals' compounds (d⁰ and d¹⁰ halides and oxides, metallocenes and two carbonyls), ωB97M-V is off by a mean of 0.22 eV (2.3%), which passes the limit of 5% that was set beforehand, as do its trends. It had no case like this one, so this counts as unchecked.", "On 23 measured adiabatic ionisation energies of transition metals' compounds (small oxides, carbonyls, Cp compounds and three monofluorides), ωB97M-V is off by a mean of 0.22 eV (2.9%), which passes the limit of 5% that was set beforehand, as do its trends. Its mean signed error is -1.8%, and its largest is 0.68 eV. Its differences between related molecules are 16% off, and 37 of the 38 that are clearly not zero have the right sign. The other methods' mean errors are PBE0-D3(BJ) 2.4% on 23, r²SCAN-D4 2.7% on 23, B2GP-PLYP-D3(BJ) 7.1% on 23, CCSD(T) 1.7% on 14.", "On 36 measured adiabatic electron affinities of transition metals' compounds (mostly oxides and carbonyls, with only two halides), ωB97M-V is off by a mean of 0.20 eV (9.8%), which passes the limit of 12% that was set beforehand, as do its trends. It had no case like this one, so this counts as unchecked.", "On 14 measured vertical detachment energies (two thirds of them of metal halides' closed-shell anions), ωB97M-V is off by a mean of 0.13 eV (2.7%), but that is too few to judge. It gave no value for 1 more. Its mean signed error is -2.0%, and its largest is 0.22 eV. Its differences between related molecules are 17% off, and 5 of the 5 that are clearly not zero have the right sign. The other methods' mean errors are PBE0-D3(BJ) 11.1% on 14, r²SCAN-D4 15.0% on 14, B2GP-PLYP-D3(BJ) 5.4% on 14, CCSD(T) 1.2% on 14.", "On 16 measured thresholds of dissociative ionisation (of halomethanes, three hydrides and three carbonyls), ωB97M-V is off by a mean of 0.25 eV (2.1%), which passes the limit of 3% that was set beforehand, as do its trends. It had no case like this one, so this counts as unchecked.", "Vertical affinities and the other thresholds have no check of their own."], "check_of_the_search": "120 of these molecules, of up to 25 atoms, were drawn at random and calculated again from other starts, with twice the search. Of 63 main-group ones, 59 kept their ionisation energies and adiabatic affinity within 0.05 eV (about 0.5% of an ionisation energy), and in 1 a value changed by over 0.2 eV or only one search found the ion. Of 57 with a transition metal, 54 kept their ionisation energies and adiabatic affinity within 0.05 eV (about 0.5% of an ionisation energy), and in none a value changed by over 0.2 eV or only one search found the ion.", "check_in_a_second_code": "Psi4 1.11 repeated ωB97M-V's single points for 56 small molecules drawn at random, from its own first guess and with no search for the electronic state. Of 99 adiabatic ionisation energies and affinities, 88 agree within 0.02 eV (about 0.2% of an ionisation energy, or 1% of an affinity), and 9 differ by over 0.1 eV. In 8 of those Psi4's total energies are the higher, as they would be if it stopped in a higher state. The median difference is 0.3 meV. ", "doubts": ["Some of these results are doubtful; see the notes after them."], "ionisation": {"vertical_ionisation_energy": {"eV": {"ωB97M-V": 7.39, "PBE0-D3(BJ)": 7.35, "r²SCAN-D4": 7.54, "B2GP-PLYP-D3(BJ)": 7.19, "CCSD(T)": 7.42}, "agreement": "They agree on its sign, and span 0.35 eV (5% of ωB97M-V's).", "of_which_eV": {"spin–orbit": 0.0}}, "adiabatic_ionisation_energy": {"eV": {"ωB97M-V": 6.94, "PBE0-D3(BJ)": 7.06, "r²SCAN-D4": 7.41, "B2GP-PLYP-D3(BJ)": 6.85, "CCSD(T)": 7.09}, "agreement": "They agree on its sign, and span 0.56 eV (8% of ωB97M-V's).", "of_which_eV": {"zero-point": -0.03, "spin–orbit": 0.0}}, "the_ion's_relaxation_from_the_neutral's_structure_in_ωB97M-V_eV": -0.43, "the_orbital_that_is_emptied_in_ωB97M-V": {"percent_on": {"Fe 3d": 78, "C 2p": 15, "O 2p": 6}, "rms_radius_Å": 1.3, "without_that_electron_it_is_a": "quintet"}}, "attachment": {"vertical_electron_affinity": {"eV": {"ωB97M-V": 0.27, "PBE0-D3(BJ)": 0.28, "r²SCAN-D4": 0.57, "B2GP-PLYP-D3(BJ)": 0.57, "CCSD(T)": 0.45}, "agreement": "They agree on its sign, and span 0.30 eV (111% of ωB97M-V's).", "of_which_eV": {"spin–orbit": 0.0}}, "adiabatic_electron_affinity": {"eV": {"ωB97M-V": 0.55, "PBE0-D3(BJ)": 0.57, "r²SCAN-D4": 0.86, "B2GP-PLYP-D3(BJ)": 0.91, "CCSD(T)": 0.76}, "agreement": "They agree on its sign, and span 0.36 eV (65% of ωB97M-V's).", "of_which_eV": {"zero-point": 0.06, "spin–orbit": 0.0}}, "anion's_vertical_detachment_energy": {"eV": {"ωB97M-V": 0.77, "PBE0-D3(BJ)": 0.73, "r²SCAN-D4": 0.99, "B2GP-PLYP-D3(BJ)": 0.66, "CCSD(T)": 0.93}, "agreement": "They agree on its sign, and span 0.33 eV (43% of ωB97M-V's).", "of_which_eV": {"spin–orbit": 0.0}}, "the_ion's_relaxation_from_the_neutral's_structure_in_ωB97M-V_eV": -0.22, "the_extra_electron's_orbital_in_the_relaxed_anion_in_ωB97M-V": {"percent_on": {"Fe 3d": 78, "Fe 4s": 11, "C 2p": 7}, "rms_radius_Å": 1.3, "without_that_electron_it_is_a": "quartet"}}, "breaking": {"a_threshold_is": "The least energy that an electron has to bring, for two parts at rest in their lowest forms. An ion can appear later than that, since no barrier or rate of breaking is calculated, and attachment happens only at the molecule's resonances, which aren't calculated either. A negative threshold means that the step gives out energy. To break a bond into neutrals or an ion pair, an electron usually has to excite the molecule first, which can take several eV more than the energy given. Only the breaks that are listed were calculated, and another, such as one within a ligand or the loss of H2 or HX, may need less.", "breaks": [{"parts": [{"species": "Fe(CO)", "name": "carbonyliron", "spins": {"Fe(CO)": "quintet", "Fe(CO)⁺": "quartet", "Fe(CO)⁻": "quartet"}, "in_ωB97M-V_eV": {"adiabatic ionisation energy": 6.3, "adiabatic electron affinity": 0.97}}, {"species": "Cp", "name": "cyclopentadienyl radical", "spins": {"Cp": "doublet", "Cp⁺": "triplet", "Cp⁻": "singlet"}, "in_ωB97M-V_eV": {"adiabatic ionisation energy": 8.32, "adiabatic electron affinity": 1.78}}], "thresholds": [{"bond dissociation energy at 0 K": "FeCp(CO) → Fe(CO) + Cp", "eV": {"ωB97M-V": 4.12, "PBE0-D3(BJ)": 3.93, "r²SCAN-D4": 4.03, "B2GP-PLYP-D3(BJ)": 3.63, "CCSD(T)": 4.4}, "agreement": "They agree on its sign, and span 0.77 eV (19% of ωB97M-V's).", "of_which_eV": {"zero-point": -0.19, "spin–orbit": 0.0}}, {"dissociative ionisation": "e⁻ + FeCp(CO) → Fe(CO)⁺ + Cp + 2 e⁻", "eV": {"ωB97M-V": 10.42, "PBE0-D3(BJ)": 10.64, "r²SCAN-D4": 11.09, "B2GP-PLYP-D3(BJ)": 10.24, "CCSD(T)": 11.1}, "agreement": "They agree on its sign, and span 0.86 eV (8% of ωB97M-V's).", "of_which_eV": {"zero-point": -0.17, "spin–orbit": 0.0}, "dissociation_energy_of_FeCp(CO)⁺_into_these_in_ωB97M-V_eV": 3.48}, {"dissociative ionisation": "e⁻ + FeCp(CO) → Fe(CO) + Cp⁺ + 2 e⁻", "eV": {"ωB97M-V": 12.44, "PBE0-D3(BJ)": 12.18, "r²SCAN-D4": 12.23, "B2GP-PLYP-D3(BJ)": 11.82, "CCSD(T)": 12.8}, "agreement": "They agree on its sign, and span 0.98 eV (8% of ωB97M-V's).", "of_which_eV": {"zero-point": -0.11, "spin–orbit": 0.0}, "dissociation_energy_of_FeCp(CO)⁺_into_these_in_ωB97M-V_eV": 5.5}, {"dissociative attachment": "e⁻ + FeCp(CO) → Fe(CO)⁻ + Cp", "eV": {"ωB97M-V": 3.15, "PBE0-D3(BJ)": 3.09, "r²SCAN-D4": 3.14, "B2GP-PLYP-D3(BJ)": 2.91, "CCSD(T)": 3.2}, "agreement": "They agree on its sign, and span 0.29 eV (9% of ωB97M-V's).", "of_which_eV": {"zero-point": -0.2, "spin–orbit": 0.0}, "dissociation_energy_of_FeCp(CO)⁻_into_these_in_ωB97M-V_eV": 3.69}, {"dissociative attachment": "e⁻ + FeCp(CO) → Fe(CO) + Cp⁻", "eV": {"ωB97M-V": 2.34, "PBE0-D3(BJ)": 2.2, "r²SCAN-D4": 2.34, "B2GP-PLYP-D3(BJ)": 1.8, "CCSD(T)": 2.59}, "agreement": "They agree on its sign, and span 0.79 eV (34% of ωB97M-V's).", "of_which_eV": {"zero-point": -0.19, "spin–orbit": 0.0}, "dissociation_energy_of_FeCp(CO)⁻_into_these_in_ωB97M-V_eV": 2.88}, {"ion pair": "e⁻ + FeCp(CO) → Fe(CO)⁺ + Cp⁻ + e⁻", "eV": {"ωB97M-V": 8.64, "PBE0-D3(BJ)": 8.91, "r²SCAN-D4": 9.4, "B2GP-PLYP-D3(BJ)": 8.4, "CCSD(T)": 9.29}, "agreement": "They agree on its sign, and span 1.00 eV (12% of ωB97M-V's).", "of_which_eV": {"zero-point": -0.17, "spin–orbit": 0.0}}]}, {"parts": [{"species": "FeCp", "name": "(cyclopentadienyl)iron", "spins": {"FeCp": "sextet", "FeCp⁺": "quintet", "FeCp⁻": "quintet"}, "in_ωB97M-V_eV": {"adiabatic ionisation energy": 6.49, "adiabatic electron affinity": 0.87}}, {"species": "CO", "name": "carbon monoxide", "spins": {"CO": "singlet", "CO⁺": "doublet"}, "in_ωB97M-V_eV": {"adiabatic ionisation energy": 14.21}, "notes": ["No form of CO⁻ was found that holds its electron and lies less than 1 eV above CO, in ωB97X-D3(BJ) and without zero-point energy."]}], "thresholds": [{"bond dissociation energy at 0 K": "FeCp(CO) → FeCp + CO", "eV": {"ωB97M-V": 1.68, "PBE0-D3(BJ)": 1.81, "r²SCAN-D4": 2.3, "B2GP-PLYP-D3(BJ)": 1.49, "CCSD(T)": 1.77}, "agreement": "They agree on its sign, and span 0.81 eV (48% of ωB97M-V's).", "of_which_eV": {"zero-point": -0.1, "spin–orbit": 0.0}}, {"dissociative ionisation": "e⁻ + FeCp(CO) → FeCp⁺ + CO + 2 e⁻", "eV": {"ωB97M-V": 8.18, "PBE0-D3(BJ)": 8.43, "r²SCAN-D4": 8.97, "B2GP-PLYP-D3(BJ)": 8.17, "CCSD(T)": 8.49}, "agreement": "They agree on its sign, and span 0.80 eV (10% of ωB97M-V's).", "of_which_eV": {"zero-point": -0.1, "spin–orbit": 0.0}, "dissociation_energy_of_FeCp(CO)⁺_into_these_in_ωB97M-V_eV": 1.23}, {"dissociative ionisation": "e⁻ + FeCp(CO) → FeCp + CO⁺ + 2 e⁻", "eV": {"ωB97M-V": 15.9, "PBE0-D3(BJ)": 15.79, "r²SCAN-D4": 16.13, "B2GP-PLYP-D3(BJ)": 15.52, "CCSD(T)": 15.76}, "agreement": "They agree on its sign, and span 0.61 eV (4% of ωB97M-V's).", "of_which_eV": {"zero-point": -0.1, "spin–orbit": 0.0}, "dissociation_energy_of_FeCp(CO)⁺_into_these_in_ωB97M-V_eV": 8.96}, {"dissociative attachment": "e⁻ + FeCp(CO) → FeCp⁻ + CO", "eV": {"ωB97M-V": 0.82, "PBE0-D3(BJ)": 1.17, "r²SCAN-D4": 1.48, "B2GP-PLYP-D3(BJ)": 0.84, "CCSD(T)": 0.99}, "agreement": "They agree on its sign, and span 0.66 eV (80% of ωB97M-V's).", "of_which_eV": {"zero-point": -0.15, "spin–orbit": 0.0}, "dissociation_energy_of_FeCp(CO)⁻_into_these_in_ωB97M-V_eV": 1.36}, {"ion pair": "e⁻ + FeCp(CO) → FeCp⁻ + CO⁺ + e⁻", "eV": {"ωB97M-V": 15.03, "PBE0-D3(BJ)": 15.15, "r²SCAN-D4": 15.31, "B2GP-PLYP-D3(BJ)": 14.87, "CCSD(T)": 14.99}, "agreement": "They agree on its sign, and span 0.44 eV (3% of ωB97M-V's).", "of_which_eV": {"zero-point": -0.15, "spin–orbit": 0.0}}]}], "notes": ["In ωB97M-V the lowest dissociative ionisation here is e⁻ + FeCp(CO) → FeCp⁺ + CO + 2 e⁻, at 8.18 eV. It's the lowest in the other methods too.", "In ωB97M-V the lowest dissociative attachment here is e⁻ + FeCp(CO) → FeCp⁻ + CO, at 0.82 eV. It's the lowest in the other methods too."]}, "structures": [{"species": "FeCp(CO)", "spin": "quartet", "⟨S²⟩_in_ωB97M-V": 3.81, "spins_relaxed": ["doublet", "quartet"], "starts_relaxed": {"by the learned potential": 82, "by DFT": 2}, "in_ωB97X-D3(BJ)": {"parts": [{"part": "Fe", "count": 1, "Hirshfeld_charge_e": 0.19, "Hirshfeld_spin": 2.91}, {"part": "Cp", "count": 1, "distances_Å": {"Fe–C": [2.161, 2.162, 2.259, 2.259, 2.318]}, "Hirshfeld_charge_e": -0.13, "Hirshfeld_spin": 0.14}, {"part": "CO", "count": 1, "distances_Å": {"Fe–C": 1.825}, "Hirshfeld_charge_e": -0.06, "Hirshfeld_spin": -0.05}], "angles_degrees": {"C–Fe–Cp": [138]}, "zero_point_energy_eV": 2.512, "atoms_Å": "Fe 0.000 0.000 0.000; C 2.080 -1.009 0.169; C 1.361 -1.154 1.384; C 0.148 -1.853 1.102; C 0.124 -2.137 -0.301; C 1.323 -1.610 -0.871; H 3.038 -0.504 0.051; H 1.685 -0.801 2.364; H -0.598 -2.169 1.833; H -0.643 -2.706 -0.827; H 1.613 -1.666 -1.921; C 0.289 1.765 -0.362; O 0.562 2.854 -0.588"}}, {"species": "FeCp(CO)⁺", "spin": "quintet", "⟨S²⟩_in_ωB97M-V": 6.02, "spins_relaxed": ["singlet", "triplet", "quintet"], "electronic_energies_of_other_low_spins_over_this_one_eV": {"triplet": {"ωB97M-V": 0.21, "PBE0-D3(BJ)": 0.27, "r²SCAN-D4": -0.03, "B2GP-PLYP-D3(BJ)": 0.09}, "singlet": {"ωB97M-V": 0.59, "PBE0-D3(BJ)": 0.65, "r²SCAN-D4": 0.11, "B2GP-PLYP-D3(BJ)": 0.84, "note": "This is a mixture of spins (⟨S²⟩ is 0.82 in ωB97M-V), so the pure singlet's gap may differ much."}}, "starts_relaxed": {"by the learned potential": 64, "by DFT": 7}, "in_ωB97X-D3(BJ)": {"parts": [{"part": "Fe", "count": 1, "Hirshfeld_charge_e": 0.47, "Hirshfeld_spin": 3.49}, {"part": "Cp", "count": 1, "distances_Å": {"Fe–C": [2.157, 2.165, 2.2, 2.214, 2.236]}, "Hirshfeld_charge_e": 0.24, "Hirshfeld_spin": 0.41}, {"part": "CO", "count": 1, "distances_Å": {"Fe–C": 2.131}, "Hirshfeld_charge_e": 0.29, "Hirshfeld_spin": 0.1}], "angles_degrees": {"C–Fe–Cp": [176]}, "zero_point_energy_eV": 2.486, "atoms_Å": "Fe 0.000 0.000 0.000; C 0.457 -2.091 0.325; C -0.588 -2.033 -0.647; C -1.724 -1.424 -0.040; C -1.387 -1.100 1.306; C -0.038 -1.513 1.537; H 1.447 -2.526 0.177; H -0.530 -2.397 -1.674; H -2.681 -1.229 -0.526; H -2.048 -0.628 2.035; H 0.506 -1.431 2.480; C 0.653 1.920 -0.654; O 0.989 2.928 -1.000"}}, {"species": "FeCp(CO)⁻", "spin": "triplet", "⟨S²⟩_in_ωB97M-V": 2.39, "spins_relaxed": ["singlet", "triplet", "quintet"], "starts_relaxed": {"by the learned potential": 60, "by DFT": 6}, "in_ωB97X-D3(BJ)": {"parts": [{"part": "Fe", "count": 1, "Hirshfeld_charge_e": -0.05, "Hirshfeld_spin": 2.37}, {"part": "Cp", "count": 1, "distances_Å": {"Fe–C": [2.154, 2.237, 2.237, 2.378, 2.378]}, "Hirshfeld_charge_e": -0.49, "Hirshfeld_spin": 0.07}, {"part": "CO", "count": 1, "distances_Å": {"Fe–C": 1.753}, "Hirshfeld_charge_e": -0.46, "Hirshfeld_spin": -0.44}], "angles_degrees": {"C–Fe–Cp": [149]}, "zero_point_energy_eV": 2.454, "atoms_Å": "Fe 0.000 0.000 0.000; C -0.124 0.644 2.052; C -0.670 -0.680 2.023; C 0.393 -1.581 1.732; C 1.583 -0.829 1.568; C 1.275 0.547 1.756; H -0.665 1.557 2.311; H -1.705 -0.958 2.232; H 0.297 -2.661 1.609; H 2.561 -1.232 1.297; H 1.988 1.373 1.726; C 0.044 -0.444 -1.695; O 0.080 -0.759 -2.843"}}], "notes_on_the_results": {"doubts": ["ωB97M-V is 0.68 eV from CCSD(T) for e⁻ + FeCp(CO) → Fe(CO)⁺ + Cp + 2 e⁻ (and over 0.35 eV for 2 more thresholds), so the main value is unsure.", "CCSD(T) is unsure, since its triples move it by 0.72 eV for e⁻ + FeCp(CO) → Fe(CO)⁺ + Cp + 2 e⁻ (and over 0.6 eV for 3 more thresholds).", "In the reference determinant of B2GP-PLYP-D3(BJ), FeCp(CO) is a mixture of spins (⟨S²⟩ is 4.20, against 3.75 for a pure quartet), which makes B2GP-PLYP-D3(BJ) less sure.", "The methods disagree on the spin of FeCp(CO)⁺: the triplet is lower in r²SCAN-D4, by up to 0.03 eV. The relaxed FeCp(CO)⁺ is taken as the quintet in every method.", "In ωB97M-V, FeCp(CO)⁻ is a mixture of spins (⟨S²⟩ is 2.39, against 2.00 for a pure triplet), and no energy is corrected for that.", "The methods disagree on the spin of Fe(CO): the triplet is lower in ωB97M-V, by up to 0.18 eV. The relaxed Fe(CO) is taken as the quintet in every method.", "The methods disagree on the spin of Fe(CO): in CCSD(T) the triplet, at the anion's structure, is 0.06 eV below the relaxed quintet that is given, in electronic energy.", "In ωB97M-V, Fe(CO)⁻ is a mixture of spins (⟨S²⟩ is 4.17, against 3.75 for a pure quartet), and no energy is corrected for that.", "The quartet of FeCp lies too close to its sextet to be sure of its spin.", "In ωB97M-V, FeCp(CO)⁻ at the neutral's structure is a mixture of spins (⟨S²⟩ is 2.34, against 2.00 for a pure triplet), and no energy is corrected for that.", "In the reference determinant of B2GP-PLYP-D3(BJ), FeCp(CO) at the anion's structure is a mixture of spins (⟨S²⟩ is 4.10, against 3.75 for a pure quartet), which makes B2GP-PLYP-D3(BJ) less sure.", "In B2GP-PLYP-D3(BJ) the adiabatic affinity is above the vertical detachment energy, by up to 0.19 eV in electronic energy, which a method's own lowest structures and states couldn't give. These are single points on ωB97X-D3(BJ)'s, so at least one of the two values is poor there."]}, "run_times": ["search over shapes, conformers and spins, with the learned potential OrbMol-v2, 2 runs (3 to 13 atoms): 19 to 100 s each on 4 vCPUs (AMD EPYC).", "ωB97X-D3(BJ) relaxations of a neutral species, with its vibrations, and its single points in four functionals and with spin–orbit coupling, and its ions at that structure, its Hartree–Fock orbitals and its dipole in small fields, in PySCF, 2 runs (11 to 13 atoms): 1,977 to 2,529 s each on 8 vCPUs (AMD EPYC).", "CCSD(T) in a quadruple-zeta basis, in PySCF, 6 runs (13 atoms): 6,085 to 16,210 s each on 32 vCPUs (AMD EPYC, Intel Xeon).", "search over the ions' shapes, conformers and spins, with the learned potential OrbMol-v2, 4 runs (3 to 13 atoms): 19 to 138 s each on 4 vCPUs (AMD EPYC).", "ωB97X-D3(BJ) relaxations of a cation, with its vibrations, and its single points in four functionals and with spin–orbit coupling, in PySCF, 2 runs (11 to 13 atoms): 1,754 to 1,836 s each on 8 vCPUs (AMD EPYC).", "ωB97X-D3(BJ) relaxations of an anion, with its vibrations, and its single points in four functionals and with spin–orbit coupling, in PySCF, 2 runs (11 to 13 atoms): 2,439 to 2,781 s each on 8 vCPUs (AMD EPYC).", "ωB97X-D3(BJ) relaxations of a neutral species, with its vibrations, and its single points in four functionals and with spin–orbit coupling, and its ions at that structure, its Hartree–Fock orbitals and its dipole in small fields, in PySCF, 3 runs (2 to 10 atoms): 21 to 731 s each on 4 vCPUs (AMD EPYC).", "CCSD(T) in a quadruple-zeta basis, in PySCF, 6 runs (3 to 10 atoms): 145 to 487 s each on 8 vCPUs (AMD EPYC, Intel Xeon).", "ωB97X-D3(BJ) relaxations of a cation, with its vibrations, and its single points in four functionals and with spin–orbit coupling, in PySCF, 3 runs (2 to 10 atoms): 26 to 537 s each on 4 vCPUs (AMD EPYC, Intel Xeon).", "ωB97X-D3(BJ) relaxations of an anion, with its vibrations, and its single points in four functionals and with spin–orbit coupling, in PySCF, 2 runs (3 to 10 atoms): 441 to 541 s each on 4 vCPUs (AMD EPYC).", "CCSD(T) in a quadruple-zeta basis, in PySCF, 6 runs (11 atoms): 1,417 to 2,876 s each on 16 vCPUs (AMD EPYC, Intel Xeon).", "CCSD(T) in a quadruple-zeta basis, in PySCF, 2 runs (2 atoms): 7 to 11 s each on 4 vCPUs (AMD EPYC).", "ωB97X-D3(BJ) relaxations of an anion, in PySCF (2 atoms): 14 s on 4 vCPUs (AMD EPYC)."]}